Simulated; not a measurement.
{"formula": "Ba5Ag2Ga", "space_group": "I4/mcm", "property": "Bader charges", "method": {"name": "r²SCAN, with Bader's analysis of the density", "program": "our DFT code", "known_error": "In our tests on over 100 crystals, our DFT code's and VASP's mean charges of an element differed by 0.01 e in the median, and by about 0.3 e at most, in perchlorates, where our DFT code's match a calculation with all the electrons."}, "notes": ["A Bader charge is not an oxidation state: in a salt it's usually smaller, and in an alloy it also counts how the atoms share the space.", "Our own script averages the atoms' charges, and gives any maximum of the density on a bond between two like atoms of a non-metal or metalloid to those atoms.", "Electrons between the atoms, as in an electride, count as an atom's unless the density has a maximum there."], "caution": "The crystal's structure or ground state is in some doubt; see the notes after the results.", "structure": {"cell": {"a": 8.897, "c": 16.371}, "sites": [["Ba", "4c", 0, 0, 0], ["Ba", "16l", 0.1757, 0.6757, 0.1461], ["Ag", "8h", 0.3875, 0.8875, 0], ["Ga", "4a", 0, 0, 0.25]], "relaxed_in": "r²SCAN", "starting_structure": "a calculated one from the Alexandria database"}, "values": {"mean_charges_e": {"Ba": 0.94, "Ag": -1.28, "Ga": -2.06}, "mean_basin_volumes_Å3": {"Ba": 36.9, "Ag": 40.7, "Ga": 56.9}, "electrons_outside_the_atoms_per_formula_unit": 0.05}, "ground_state": {"method": "r²SCAN", "program": "our DFT code", "energy_above_hull_meV_per_atom": 23, "magnetic_order": "ferromagnetic", "kind_of_order_is_decided_in_this_method": false}, "notes_on_the_results": {"notes": ["The density has maxima away from the nuclei, whose 0.05 electrons per formula unit belong to no atom.", "The remaining notes are on the crystal's structure and ground state.", "The magnetic order is undecided, since no order with opposed spins was tried. DFT often gives a metal weak moments that the real one lacks, so this one's may not be real."]}, "run_times": {"this_property": ["Our DFT code, r²SCAN single point with Bader charges (16 atoms, 147 k-points, spin-polarised): 73 s on 16 vCPUs (AMD EPYC)."]}}